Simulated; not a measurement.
{"formula": "La5Mg", "space_group": "P4/mmm", "property": "magnetic moments under pressure", "method": {"name": "r²SCAN, from cells of slightly less and more volume with the shape and atoms relaxed, at 0 K", "program": "dft", "known_error": "In our tests of r²SCAN on three strongly magnetic metals, the net moment's fall with pressure was within 12% of the measured one in two of them, but three times too small in YFe₂, and in 29 crystals whose d ln m/d ln V was 1 or more, another meta-GGA found no magnetic order in half, and typically differed by a factor of two in the rest."}, "notes": ["The remaining notes are on the crystal's structure and ground state.", "r²SCAN can give a metal moments that are too large, or that the real one lacks, and can choose the wrong order."], "values": {"log_moment_slope_with_log_volume": 1.81, "hydrostatic_bulk_modulus_GPa": 24.5}, "structure": {"cell": {"a": 3.835, "c": 14.832}, "sites": [["La", "1a", 0, 0, 0], ["La", "2g", 0, 0, 0.3538], ["La", "2h", 0.5, 0.5, 0.177], ["Mg", "1d", 0.5, 0.5, 0.5]], "relaxed_in": "r²SCAN", "starting_structure": "a calculated one from the Alexandria database"}, "ground_state": {"method": "r²SCAN", "program": "dft", "energy_above_hull_meV_per_atom": 1, "magnetic_order": "antiferromagnetic"}, "notes_on_the_results": {"notes": ["With 2% less and more volume (steps of 0.02 in ln V), and the shape and atoms relaxed, in the same magnetic order, the pressure changes by +0.50 and −0.48 GPa, which is a bulk modulus of 24.5 GPa. Each 1% of volume changes a by 0.43% and c by 0.15%.", "The integral of the spin density's size, which is 0.59 μB per atom, changes by −3.84% when squeezed and by +3.39% when stretched, so d ln m/d ln V is 1.81."]}, "run_times": {"this_property": ["r²SCAN relaxation in a fixed cell, 5 runs (6 atoms, 392 k-points, spin-polarised): from 30 s (1 step) to 1.8 min (3 steps) on 16 vCPUs (Intel Xeon), summing to 4.8 min."]}}